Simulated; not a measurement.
{"formula": "LaS2", "space_group": "Pnma", "property": "spin–orbit splittings at the band edges", "method": {"name": "r²SCAN with spin–orbit coupling", "program": "dft", "known_error": "In our tests on 11 semiconductors with no atom heavier than tellurium, r²SCAN's split-off energies were typically 5% under the measured ones (in Carrier and Wei, arXiv:cond-mat/0403409), while its gaps are usually too narrow, and its spin splittings have had only one test against measurement (Sakano et al., arXiv:1205.3005)."}, "notes": ["The bands, and so the gap, were made self-consistent with spin–orbit coupling, with no atom moved.", "The crystal has an inversion, which with time reversal keeps every level twofold, so no band's spins are split.", "Coordinates of k are in the reciprocal axes of the conventional cell."], "structure": {"cell": {"a": 8.185, "b": 16.42, "c": 4.165}, "sites": [["La", "8d", 0.1301, 0.1116, 0.2161], ["S", "4c", 0.0995, 0.25, 0.6591], ["S", "4c", 0.3939, 0.25, 0.1432], ["S", "8d", 0.1255, 0.5672, 0.2378]], "relaxed_in": "r²SCAN", "starting_structure": "a calculated one from the Materials Project"}, "values": {"r²SCAN_gap_without_the_coupling_eV": 0.92, "r²SCAN_gap_with_the_coupling_eV": 0.92, "valence_top_at": "near k = (0.42, 0, 0.48)", "conduction_bottom_at": "Γ", "valence_spin_splitting_meV": 0, "valence_spin_splitting_coefficient_α_eV_Å": 0, "conduction_spin_splitting_meV": 0, "conduction_spin_splitting_coefficient_α_eV_Å": 0}, "ground_state": {"method": "r²SCAN", "program": "dft", "energy_above_hull_meV_per_atom": 0, "magnetic_order": "none"}, "notes_on_the_results": {"notes": ["Without the coupling, neither edge is a threefold level that lies clear of the other bands, so no split-off energy is given.", "The remaining notes are on the crystal's structure and ground state.", "The crystal's relaxation began in space group Pna2_1 with 24 atoms in the primitive cell, and ended within 0.03 Å of the higher symmetry of space group Pnma.", "At its size, the gap in r²SCAN is typically 20 to 40% too narrow, by our tests, and can be under half the real one."]}, "run_times": {"this_property": ["r²SCAN+SOC single point with band energies (24 atoms, 30 k-points, with a search for the band edges over many further k-points): 80 s on 16 vCPUs (AMD EPYC)."]}}